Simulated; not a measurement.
{"formula": "Nb4VRu", "space_group": "P4/mmm", "property": "Mössbauer parameters", "of": {"nucleus": "99Ru"}, "method": {"name": "r²SCAN", "program": "dft", "known_error": "In our tests its isomer shifts missed 11 measured ones by 0.06 mm/s on average, of a range of 1.9."}, "notes": ["The parameters are for atoms at rest. Velocities are for the γ ray of 89.4 keV. The coupling is eQVzz, for the excited level's tabulated quadrupole moment Q of +231 mb (Stone, IAEA, INDC(NDS)-0833, 2021).", "The hyperfine field rests on the calculated magnetic order, leaves out its orbital and dipolar parts, which can be as large, and isn't given as a value. In our tests on two oxides, with parallel spins, it was 0.9 and 2.9 times the measured one.", "The isomer shift is against Ru metal, from the density at the nucleus by a straight line that is fitted to the measured shifts of 11 sites. Four of those are complex ions, which we calculated in salts of our own choice. We haven't compared this nucleus's calculated couplings with measured ones.", "The gradients are those of the magnetic state, whose order, uneven filling of the orbitals or slight distortion can give a site a gradient or an asymmetry that the structure's symmetry forbids."], "caution": "The crystal's structure or ground state is in some doubt; see the notes after the results.", "structure": {"cell": {"a": 3.2, "c": 9.658}, "sites": [["Nb", "2g", 0, 0, 0.3365], ["Nb", "2h", 0.5, 0.5, 0.16], ["V", "1a", 0, 0, 0], ["Ru", "1d", 0.5, 0.5, 0.5]], "relaxed_in": "r²SCAN", "starting_structure": "a calculated one from the Alexandria database"}, "values": {"sites": {"Ru": {"isomer_shift_mm_per_s": 0.0, "quadrupole_coupling_mm_per_s": -0.41, "Vzz_1e21_V_per_m2": -5.26, "asymmetry": 0, "Vzz_axis": "along c", "contact_hyperfine_field_T": null}}}, "ground_state": {"method": "r²SCAN", "program": "dft", "energy_above_hull_meV_per_atom": 68, "magnetic_order": "antiferromagnetic", "kind_of_order_is_decided_in_this_method": false}, "notes_on_the_results": {"notes": ["At Ru the calculation gives a contact hyperfine field of zero.", "By Löwdin's projections, Ru's d orbitals hold 7.30 electrons, and dxy + dx²−y² − (dxz + dyz)/2 − dz² is +0.01, with z along the axis of Vzz. These counts move charge from anions to cations, so they compare only between sites with like neighbours, and to about 0.03 electron. A positive imbalance makes Vzz more positive, but uneven p orbitals, which aren't counted, often outweigh it.", "The remaining notes are on the crystal's structure and ground state.", "The magnetic order is undecided, since the lowest states are too close to rank with confidence. Only some starts reach its moments, and DFT often gives such a metal moments that the real one lacks, so this one's may not be real."]}, "run_times": {"this_property": ["r²SCAN single point with electric field gradients, 2 runs (12 atoms, spin-polarised): 25 s (432 k-points) and 44 s (968 k-points) on 16 vCPUs (AMD EPYC).", "r²SCAN single point (12 atoms, 432 k-points, spin-polarised): 30 s on 16 vCPUs (AMD EPYC).", "Together these used 26 vCPU-minutes."]}}